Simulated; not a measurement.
{"formula": "As2Se3", "space_group": "C2/m", "property": "a dopant's or impurity's charge states, levels and formation energy", "of": {"defect": "C on As's site", "site": ["As", "4i", 0.1153, 0, 0.4327]}, "series": ["Guests on As's site in As2Se3 (C2/m)", "C on As's site in different crystals"], "results": {"r²SCAN+rVV10": {"method": {"name": "r²SCAN+rVV10 supercell at one k-point, searched from several starting structures in PBEsol, corrected for its size, and set against HSE06's band edges, with the energies of the states that are stable or nearly so from a larger supercell of 100 atoms at four k-points", "program": "VASP 6.6.1 for the supercells and the alignment of the band edges, and our DFT code for the host's permittivities, gap in HSE06 and competing phases, with our own scripts for the search, the relaxations and the size correction", "known_error": "As it's run here, 23 levels of single acceptors were 0.20 eV from measured ones on average, or 48% of their mean depth, and mostly too deep. It gave no value for 1 more, which may be the harder ones. For impurities of all sorts it missed our pass mark in Ge, since it lacked over a fifth of the levels and it often mistook the change from one guest to another: 29 levels were 24% of the gap off on average, and mostly too high. The tests of the method as it's run here weren't blind: the calculation, and our rules for which values count, were refined after results on those cases had been seen, though nothing was fitted to them. With earlier builds and no larger supercell, a blind test missed our pass mark on 15 acceptors, whose depths were 0.20 eV from measured ones on average (75% of the mean depth), and mostly too large. Formation energies were checked only for 8 interstitial 3d metals in Si, and were 0.43 eV (16%) from measured ones on average, and mostly too low.", "formation_energies": "They are VASP's, all raised by 0.03 eV, which is our DFT code's difference from it on single points at a charge of +1, each with its own elements. That is because VASP's PAW files here are lighter."}, "values": {"host_band_gap_in_HSE06_eV": 1.06, "stable_charges": [1, -1], "transition_levels": [{"charges": "+1/-1", "above_valence_band_eV": 0.74, "below_conduction_band_eV": 0.32}], "formation_energy_with_fermi_level_at_valence_band_top_eV": {"+1": 2.28, "0": 3.28, "-1": 3.76}, "formation_energy_with_fermi_level_in_mid_gap_eV": 2.81, "growth_for_these_energies": {"favours_the_defect": "most", "chemical_potentials_from_elements_at_0_K_eV": {"C": 0.0, "As": -0.31}, "in_equilibrium_with": ["elemental C", "elemental Se"]}}, "bader_charges": {"method": "Bader's partition of r²SCAN+rVV10's density in our DFT code, on VASP's structures and spins, in units of e. They are usually much smaller than formal charges.", "by_the_cell's_charge": {"+1": {"guest": -0.64, "atom_that_it_replaces": 0.54, "nearest_neighbours": [{"element": "Se", "count": 3, "mean_charge": 0.07, "in_the_perfect_crystal": -0.39}]}, "−1": {"guest": -0.66, "atom_that_it_replaces": 0.54, "nearest_neighbours": [{"element": "Se", "count": 3, "mean_charge": 0.02, "in_the_perfect_crystal": -0.4}]}}}, "second_code": {"method": "Our DFT code repeated the stable states in r²SCAN+rVV10 as single points on VASP's structures and spins, with its own PAW files and its own energies of the elements. It then searched each for a lower electronic state, with the spin free and the atoms held. The structures, the band edges, any change in a larger supercell and any hydrogen-like estimate are taken from the first calculation, so those aren't checked.", "levels_above_valence_band": {"(+1/−1)": {"VASP_eV": 0.74, "dft_eV": 0.73, "difference_as_percent_of_the_gap": -0.6}}, "formation_energy_from_the_elements_in_mid_gap": {"VASP_eV": 3.09, "dft_eV": 3.12, "difference_as_percent": 0.8}, "search_by_charge": {"+1": "It found no state more than 0.05 eV lower.", "−1": "It found no state more than 0.05 eV lower."}}, "g0w0": {"method": "Our DFT code ran G₀W₀ from r²SCAN, without spin–orbit coupling, on the host's own cell, with a k-mesh of 7×4×3, and on the defect's closed shells, with the supercell's 50 sites and one k-point. A closed shell's quasiparticle gives the level with the atoms held, and our own code corrects that for the cell's size, taking its charge as a point. VASP's energy of the relaxation that follows is added where an electron leaves, and subtracted where one arrives. A level that takes several electrons at once is the mean of its steps. These levels weren't converged in the cell's size or checked against measurements, and a d or f level can depend strongly on the functional from which G₀W₀ starts.", "host's_gap_eV": 1.04, "levels": {"(+1/−1)": {"r²SCAN+rVV10's_level_as_percent_of_HSE06's_gap": 70, "G₀W₀'s_level_above_its_valence_band_eV": 0.75, "as_percent_of_its_gap": 72, "steps": [{"from_charge": 1, "to_charge": 0, "G₀W₀'s_level_with_the_atoms_held_eV": 1.04, "r²SCAN+rVV10's_relaxation_energy_eV": 0.05, "change_in_a_larger_supercell_eV": 0.12}, {"from_charge": -1, "to_charge": 0, "G₀W₀'s_level_with_the_atoms_held_eV": 0.14, "r²SCAN+rVV10's_relaxation_energy_eV": 0.32, "change_in_a_larger_supercell_eV": -0.06}]}}}}, "HSE06": {"method": {"name": "HSE06 supercell at one k-point, with the atoms relaxed from where r²SCAN+rVV10 left them after a search in PBEsol, and corrected for its size, with r²SCAN+rVV10's changes of energy in a larger supercell of 100 atoms at four k-points", "program": "Our DFT code, after the semilocal runs in VASP 6.6.1, with our own scripts for the search, the relaxations and the size correction", "known_error": "As it's run here, 22 levels of single acceptors were 0.12 eV from measured ones on average, or 29% of their mean depth. It gave no value for 2 more, which may be the harder ones. For impurities of all sorts it missed our pass mark in Ge, since it lacked over a fifth of the levels and it often mistook the change from one guest to another: 30 levels were 24% of the gap off on average, and mostly too high. The tests of the method as it's run here weren't blind: the calculation, and our rules for which values count, were refined after results on those cases had been seen, though nothing was fitted to them."}, "values": {"host_band_gap_eV": 1.02, "stable_charges": [1, -1], "transition_levels": [{"charges": "+1/-1", "above_valence_band_eV": 0.7, "below_conduction_band_eV": 0.32}]}}, "DD-RSH-CAM": {"method": {"name": "DD-RSH-CAM supercell at one k-point, with the atoms relaxed from where r²SCAN+rVV10 left them after a search in PBEsol, and corrected for its size, with r²SCAN+rVV10's changes of energy in a larger supercell of 100 atoms at four k-points", "program": "Our DFT code, after the semilocal runs in VASP 6.6.1, with our own scripts for the search, the relaxations and the size correction", "known_error": "As it's run here, 20 levels of single acceptors were 0.53 eV from measured ones on average, or 122% of their mean depth, and mostly too deep. We count that as a miss. It gave no value for 4 more, which may be the harder ones. For impurities of all sorts it missed our pass mark in Ge, since it lacked over a fifth of the levels and it often mistook the change from one guest to another: 30 levels were 23% of the gap off on average, and mostly too high. The tests of the method as it's run here weren't blind: the calculation, and our rules for which values count, were refined after results on those cases had been seen, though nothing was fitted to them."}, "values": {"host_band_gap_eV": 0.94, "stable_charges": [1, -1], "transition_levels": [{"charges": "+1/-1", "above_valence_band_eV": 0.7, "below_conduction_band_eV": 0.23}]}}}, "agreement": "The functionals r²SCAN+rVV10, HSE06 and DD-RSH-CAM agree that this defect can turn positive (a donor level) or negative (an acceptor level), and that it is stable at a charge of +1 and −1. A level counts here however deep it is, and needn't dope the crystal. The one level that can be compared is (+1/−1): r²SCAN+rVV10, HSE06 and DD-RSH-CAM put it 70%, 69% and 74% of the way up their gaps, and differ by 5% of the gap. These results aren't independent: the hybrids start from r²SCAN+rVV10's structures and spins, or from each other's, and try no other charge, and r²SCAN+rVV10 takes HSE06's band edges.", "formation_energy_from_the_elements_in_mid_gap": {"about": "The guest comes from its element at 0 K, and any atom that it replaces returns to its own, so no compound limits their chemical potentials. The Fermi level is in the middle of HSE06's gap, and each method has its own lowest charge there. The elements have r²SCAN's structures and magnetic orders in each method, but for weak moments and moves worth under 0.05 eV, and any change that r²SCAN found in a larger supercell is added in each. Unless it's noted otherwise, the r²SCAN and rev-vdW-DF2 values are VASP's, shifted by our DFT code's difference from it on single points in r²SCAN. The HSE06 value comes from the same code and supercells as its levels, with no dispersion forces. The rev-vdW-DF2 value comes from single points in VASP on r²SCAN's structures and spins, at each charge within 0.5 eV of the lowest in r²SCAN. HSE06's and rev-vdW-DF2's formation energies haven't been checked against measurements.", "r²SCAN+rVV10": {"program": "VASP, shifted towards our DFT code", "charge": 1, "energy_eV": 3.12}, "HSE06": {"program": "our DFT code", "charge": 1, "energy_eV": 3.02, "by_charge_with_fermi_level_at_valence_band_top_eV": {"+1": 2.51, "−1": 3.91}}, "rev-vdW-DF2": {"program": "VASP, shifted towards our DFT code", "charge": 1, "energy_eV": 3.08}, "agreement": {"on_the_sign": "they agree", "spread_eV": 0.1, "spread_as_percent_of_the_mean_size": 3}}, "explaining_quantities": {"about": "These are for the first supercell, and the charges that came out stable, except those whose energy is only an estimate. Each functional relaxes from the last one's structure, and stops once it's predicted to gain under 8 meV more (16 in r²SCAN, after its first step), so distances may be a few hundredths of an Å off its own minimum, or still the last one's. One k-point can split bonds that should be equal, by as much as 6% for a soft centre in a narrow gap, and so a splitting of that size doesn't show a real distortion. A guest's move off its site may be false too. Orbitals are Kohn–Sham ones at the supercell's one k-point, which misses the band edges, and count from that functional's own valence-band top with no correction for the cell's charge, so they aren't transition levels. The nearest atoms needn't all be bonded.", "host_band_edges_on_r²SCAN+rVV10's_structure_with_the_mean_potentials_aligned": {"r²SCAN+rVV10": {"valence_band_top_eV": 0.0, "conduction_band_bottom_eV": 0.74}, "HSE06": {"valence_band_top_eV": -0.15, "conduction_band_bottom_eV": 0.91}}, "host_static_permittivity_in_r²SCAN_principal_values": [13.2, 77.5, 100.7], "r²SCAN+rVV10": {"moments_and_shares": "within VASP's atomic spheres", "nearest_atoms_of_the_replaced_atom_Å": {"Se": [2.4, 2.51, 2.51]}, "by_charge": {"+1": {"nearest_atoms_Å": {"Se": [1.86, 1.86, 1.87]}, "guest_off_its_site_Å": 0.88, "largest_move_of_a_host_atom_Å": 0.43, "the_cell's_moment_μB": 0, "highest_filled_orbital": {"eV": -0.11, "percent_on_the_guest": 0}, "lowest_empty_orbital": {"eV": 0.78, "percent_on_the_guest": 10}}, "-1": {"nearest_atoms_Å": {"Se": [1.84, 1.85, 1.9]}, "guest_off_its_site_Å": 1.29, "largest_move_of_a_host_atom_Å": 0.65, "the_cell's_moment_μB": 0, "highest_filled_orbital": {"eV": 0.09, "percent_on_the_guest": 2}, "lowest_empty_orbital": {"eV": 1.06, "percent_on_the_guest": 2}}}}, "HSE06": {"moments_and_shares": "Hirshfeld's and Voronoi's, in our DFT code", "nearest_atoms_of_the_replaced_atom_Å": {"Se": [2.38, 2.49, 2.49]}, "by_charge": {"+1": {"nearest_atoms_Å": {"Se": [1.85, 1.85, 1.85]}, "guest_off_its_site_Å": 0.87, "largest_move_of_a_host_atom_Å": 0.44, "the_cell's_moment_μB": 0, "highest_filled_orbital": {"eV": -0.14, "percent_on_the_guest": 0}, "lowest_empty_orbital": {"eV": 1.14, "percent_on_the_guest": 8}}, "-1": {"nearest_atoms_Å": {"Se": [1.83, 1.83, 1.89]}, "guest_off_its_site_Å": 1.28, "largest_move_of_a_host_atom_Å": 0.63, "the_cell's_moment_μB": 0, "highest_filled_orbital": {"eV": 0.02, "percent_on_the_guest": 2}, "lowest_empty_orbital": {"eV": 1.44, "percent_on_the_guest": 1}}}}, "DD-RSH-CAM": {"moments_and_shares": "Hirshfeld's and Voronoi's, in our DFT code", "nearest_atoms_of_the_replaced_atom_Å": {"Se": [2.39, 2.5, 2.5]}, "by_charge": {"+1": {"nearest_atoms_Å": {"Se": [1.85, 1.85, 1.85]}, "guest_off_its_site_Å": 0.89, "largest_move_of_a_host_atom_Å": 0.43, "the_cell's_moment_μB": 0, "highest_filled_orbital": {"eV": -0.14, "percent_on_the_guest": 0}, "lowest_empty_orbital": {"eV": 1.07, "percent_on_the_guest": 8}}, "-1": {"nearest_atoms_Å": {"Se": [1.83, 1.83, 1.88]}, "guest_off_its_site_Å": 1.28, "largest_move_of_a_host_atom_Å": 0.62, "the_cell's_moment_μB": 0, "highest_filled_orbital": {"eV": 0.05, "percent_on_the_guest": 2}, "lowest_empty_orbital": {"eV": 1.35, "percent_on_the_guest": 1}}}}}, "structure": {"host": {"relaxed_in": "r²SCAN+rVV10", "relaxed_by": "our DFT code", "cell": {"a": 13.681, "b": 3.733, "c": 9.505, "beta": 94.74}, "sites": [["As", "4i", 0.1153, 0, 0.4327], ["As", "4i", 0.2954, 0, 0.8623], ["Se", "4i", 0.131, 0, 0.966], ["Se", "4i", 0.2728, 0, 0.3345], ["Se", "4i", 0.4666, 0, 0.7111]], "starting_structure": "a measured one from the Crystallography Open Database"}, "defect_in_r²SCAN+rVV10": {"supercell_vectors_Å": [[-0.808, 0.0, 9.471], [6.841, -9.333, 0.016], [6.841, 9.333, 0.016]], "the_16_nearest_atoms_from_the_guest_by_charge_Å": {"+1": [["Se", -0.96, -1.58, -0.19], ["Se", -0.96, 1.59, -0.21], ["Se", 1.87, 0.0, 0.01], ["As", 1.48, 1.9, -1.97], ["As", 1.48, -1.9, -1.97], ["Se", 0.65, 0.0, -3.61], ["Se", 1.49, 1.82, 3.1], ["Se", 1.49, -1.84, 3.1], ["As", 0.25, 3.77, 1.02], ["As", -3.28, 0.0, 2.16], ["As", 0.26, -3.79, 1.03], ["Se", -2.93, -0.01, -2.97], ["Se", 2.35, 3.66, -0.05], ["Se", 2.34, -3.67, -0.05], ["Se", -2.26, 1.89, 3.55], ["Se", -2.27, -1.9, 3.55]], "-1": [["Se", 1.33, -0.99, -0.79], ["Se", 0.13, 0.65, 1.73], ["Se", -1.46, 0.61, -1.05], ["As", -0.62, 2.89, 0.02], ["As", 0.72, 0.9, -2.92], ["Se", 1.51, 2.77, -1.06], ["As", 3.23, 0.87, 1.01], ["Se", 0.58, -2.85, 2.13], ["Se", -1.88, -3.03, -1.75], ["As", 2.77, -2.87, 1.13], ["As", 0.31, -2.89, -2.96], ["Se", -3.2, 0.9, 2.51], ["As", 1.32, -1.11, 3.96], ["As", -4.17, -0.94, 1.12], ["Se", -0.25, -0.98, -4.54], ["Se", 3.81, -1.01, 2.48]]}}}, "notes": {"on all the methods": ["Charges from +1 to −1 were calculated, in a supercell of 50 atoms whose images lie 9.5 Å apart. There, at one mean-value k-point, away from Γ, VASP relaxed 73 defect structures with PBEsol, and then, with r²SCAN+rVV10, the best at each charge that the defect held. A relaxation stops, often at its first step in the second functional, once it is predicted to gain under 4 meV more in the first or 8 meV in the second (16 after its first step), and that gain is counted. One that runs out of steps may have up to 50 meV left. The size correction (after Kumagai and Oba) uses a static permittivity of 13 to 101 by axis. Of the structures in PBEsol, 36 began from random distortions on the reported site, at charges of +1, 0 and −1. Where PBEsol left other forms near the best there, the lowest few were relaxed in r²SCAN+rVV10 too. Last, three in PBEsol began from the best structure of a nearby charge. That stage, with its finds carried to nearby charges, lowered the first supercell's own state by 0.09 eV at 0. Each of two sites of As had its own search through the charges. The numbers here are for the site As1, on which the defect costs least in r²SCAN+rVV10, to within 0.05 eV, at a charge of +1.", "The levels on the other site are only for information, and are from r²SCAN+rVV10's energies in the first supercell, counted from HSE06's valence-band top. On As2 it costs 0.10 eV more in mid-gap, and has (+1/0) at 0.69 eV.", "Only the nearest neighbours are listed, so longer bonds may be left out.", "An element's sites are numbered in the order in which the structure lists them.", "Every value leaves out spin–orbit coupling, which in r²SCAN+rVV10 hardly changes the host's gap.", "The host was relaxed with its symmetry kept. On a coarser k-mesh that both codes took, VASP's gap with the supercell's PAW files differs from our DFT code's in HSE06 by −0.013 eV (−1.2%), and in DD-RSH-CAM by +0.009 eV (+0.9%).", "DD-RSH-CAM's share of exact exchange comes from the electronic permittivity in r²SCAN, and wasn't made self-consistent. Fitted to the screening in the random-phase approximation on r²SCAN's bands, its inverse range is 1.22 Å⁻¹.", "The search can still miss a lower structure. In 91 settled defects of a random sample, twelve further random starting structures at each charge that they held lowered the least energy at some Fermi level by over 0.1 eV in 11, in r²SCAN's first supercell. The median of those falls was 0.4 eV (17% of the gap), and the largest 1.9 eV. Counting unstable charges too, 27 of 424 states fell by over 0.1 eV. This record's values include no such further random structures.", "At a charge of 0, the stage with random starts replaced the search's earlier state, for a gain of under 0.5 eV. That earlier state didn't go on to any larger supercell or hybrid, where it could be the lower. ", "To scale any error here, 0.1 eV is 9.4% of this crystal's gap in HSE06. The tests and other runs of ours that the methods' notes cite mostly used earlier builds of the programs."], "on r²SCAN+rVV10": ["Aligned by the mean electrostatic potential, HSE06's valence-band top lies 0.15 eV below r²SCAN+rVV10's, and its conduction-band bottom 0.17 eV above r²SCAN+rVV10's, whose gap is 0.74 eV with the supercell's settings. Unless it is said below, a deep level stays put while those edges move, so its depth changes by that edge's shift.", "With r²SCAN+rVV10, VASP also relaxed the states that are stable or nearly so in a larger supercell, of 100 atoms whose images lie 13.7 Å apart, and corrected them likewise. That changed their energies by +0.08 eV at +1, +0.19 eV at 0 and +0.13 eV at −1. In that cell they and the perfect crystal were last relaxed with four k-points in place of one, which by itself changed their energies by up to 0.03 eV. The results include those changes, while the structures and the relaxation that follows a capture are the first cell's. Any other charge takes the change of the nearest one that was repeated. Counting from the valence-band top, the first cell alone gave (+1/−1) at 0.71 eV.", "The level (+1/−1) takes more than one electron at once (negative U), and there the charge 0 lies 0.26 eV higher.", "At a charge of −1, it has 3 Se at 1.84 to 1.90 Å, where As had 3 Se at 2.42 to 2.52 Å (of which 1 Se is now 3.97 Å away), and lies 1.3 Å off the site. At a charge of +1, it has 3 Se at 1.86 Å, where As had 3 Se at 2.42 to 2.52 Å, and lies 0.9 Å off the site.", "At a charge of 0 the defect can capture an electron from the conduction-band bottom, which frees 0.58 eV. Its luminescence isn't settled, since in one parabola the forces would account for under half of the relaxation within the cell (as where a bond forms or breaks, or more rarely where one k-point sets the two states' unlike orientations apart in energy). The atoms then move, by 10.4 amu^½ Å in mass-weighted distance. Any error in HSE06's gap passes into these energies. This capture is at the level (0/−1), 0.48 eV above the valence-band top and 0.58 eV below the conduction-band bottom. That isn't among the levels above, since the state at a charge of 0 misses being stable by 0.26 eV where it comes nearest. In that state, with one unpaired electron and 54% of the atoms' spin on one C, it has 3 Se at 1.88 to 1.92 Å, where As had 3 Se at 2.42 to 2.52 Å (of which 1 Se is now 3.83 Å away), and lies 1.2 Å off the site.", "The chemical potentials rest on energies at 0 K in r²SCAN+rVV10, by our DFT code, of the elements, the host and any competing phases, each relaxed within its symmetry and searched for lower magnetic states in small cells. Those phases were picked from lists of known and predicted crystals by earlier calculations and learned potentials' estimates, so one may have been missed. Unmeasured cells that seem to be only the host with a little of the guest weren't counted."], "on HSE06": ["Our DFT code then relaxed the perfect cell and three of the defect's structures in HSE06, on the same lattice but without dispersion forces. The perfect cell's atoms moved by up to 0.04 Å, which gained 0.10 eV, and the defect's structures were given the same moves beforehand. The valence-band top and the gap of 1.02 eV are HSE06's by our DFT code for the crystal's own cell, whose atoms were relaxed likewise, but on a k-mesh and with its symmetry kept. That narrowed the gap by 0.04 eV.", "At each structure's end our DFT code searched for a lower electronic state, with the net spin free. The atoms were held in that search, so it can miss a state that is lower only once they have moved. For the states that count it found none more than 0.03 eV lower.", "With r²SCAN+rVV10, VASP also relaxed the states that are stable or nearly so in a larger supercell, of 100 atoms whose images lie 13.7 Å apart, and corrected them likewise. That changed their energies by +0.08 eV at +1, +0.19 eV at 0 and +0.13 eV at −1. In that cell they and the perfect crystal were last relaxed with four k-points in place of one, which by itself changed their energies by up to 0.03 eV. HSE06 wasn't run in that cell, and its energies at those charges are given the same changes. Any other charge takes the change of the nearest one that was repeated.", "As the Fermi level rises through the gap, the defect's charge goes from +1 to −1. (+1/−1) lies 0.70 eV above the valence-band top and 0.32 eV below the conduction-band bottom. It takes more than one electron at once (negative U), and there the charge 0 lies 0.24 eV higher.", "Counting from the valence-band top, the study from r²SCAN+rVV10's energies, in HSE06's gap of 1.06 eV on r²SCAN's structure, has (+1/−1) at 0.74 eV.", "At a charge of −1, it has 3 Se at 1.83 to 1.89 Å, where As had 3 Se at 2.40 to 2.51 Å (of which 1 Se is now 4.02 Å away), and lies 1.3 Å off the site. At a charge of +1, it has 3 Se at 1.85 Å, where As had 3 Se at 2.40 to 2.51 Å, and lies 0.9 Å off the site.", "The defect's own relaxation in HSE06 gained 0.03 eV at +1, 0.04 eV at 0 and 0.10 eV at −1.", "The following capture's numbers are only for information, and aren't settled, since one of its two states isn't counted as stable. At a charge of 0 the defect can capture an electron from the conduction-band bottom, which frees 0.56 eV. Its luminescence isn't settled, since in one parabola the forces would account for under half of the relaxation within the cell (as where a bond forms or breaks, or more rarely where one k-point sets the two states' unlike orientations apart in energy), so these numbers are only for information. The atoms then move, by 11.4 amu^½ Å in mass-weighted distance, and give 0.90 eV to phonons, which is more than that, so it gives off no light. Of that relaxation, 0.09 eV is the correction for the cell's size, mostly for the ions' polarisation beyond it. The motion and its forces are only those within the cell. By the forces that set off that motion, the phonons' mean energy is 15 meV, and so the Huang–Rhys factor is 60. The two states' parabolas cross 0.03 eV up, which is the classical barrier to capture without light. Any error in HSE06's gap passes into these energies. This capture is at the level (0/−1), 0.46 eV above the valence-band top and 0.56 eV below the conduction-band bottom. That isn't among the levels above, since the state at a charge of 0 misses being stable by 0.24 eV where it comes nearest. In that state, with one unpaired electron and 42% of the atoms' spin on one C, it has 3 Se at 1.86 to 1.90 Å, where As had 3 Se at 2.40 to 2.51 Å (of which 1 Se is now 3.89 Å away), and lies 1.2 Å off the site."], "on DD-RSH-CAM": ["Our DFT code then relaxed the perfect cell and three of the defect's structures in DD-RSH-CAM, on the same lattice but without dispersion forces. The perfect cell's atoms moved by up to 0.04 Å, which gained 0.06 eV, and the defect's structures were given the same moves beforehand. The valence-band top and the gap of 0.94 eV are DD-RSH-CAM's by our DFT code for the crystal's own cell, whose atoms were relaxed likewise, but on a k-mesh and with its symmetry kept. That narrowed the gap by 0.02 eV. DD-RSH-CAM's share of exact exchange falls from 100% at short range to 6% at long range, which is the inverse of the crystal's electronic permittivity, and is half way between at 0.4 Å.", "At each structure's end our DFT code searched for a lower electronic state, with the net spin free. The atoms were held in that search, so it can miss a state that is lower only once they have moved. For the states that count it found none more than 0.03 eV lower.", "With r²SCAN+rVV10, VASP also relaxed the states that are stable or nearly so in a larger supercell, of 100 atoms whose images lie 13.7 Å apart, and corrected them likewise. That changed their energies by +0.08 eV at +1, +0.19 eV at 0 and +0.13 eV at −1. In that cell they and the perfect crystal were last relaxed with four k-points in place of one, which by itself changed their energies by up to 0.03 eV. DD-RSH-CAM wasn't run in that cell, and its energies at those charges are given the same changes. Any other charge takes the change of the nearest one that was repeated.", "As the Fermi level rises through the gap, the defect's charge goes from +1 to −1. (+1/−1) lies 0.70 eV above the valence-band top and 0.23 eV below the conduction-band bottom. It takes more than one electron at once (negative U), and there the charge 0 lies 0.23 eV higher by a hydrogen-like estimate.", "Counting from the valence-band top, the study from r²SCAN+rVV10's energies, in HSE06's gap of 1.1 eV, has (+1/−1) at 0.74 eV. That puts (+1/−1) 0.32 eV below HSE06's conduction-band bottom.", "At a charge of −1, it has 3 Se at 1.83 to 1.88 Å, where As had 3 Se at 2.41 to 2.51 Å (of which 1 Se is now 4.00 Å away), and lies 1.3 Å off the site. At a charge of +1, it has 3 Se at 1.85 Å, where As had 3 Se at 2.41 to 2.51 Å, and lies 0.9 Å off the site.", "The defect's own relaxation in DD-RSH-CAM gained 0.03 eV at +1, 0.02 eV at 0 and 0.05 eV at −1."]}, "run_times": ["HSE06 single point, with a search for lower states, in our DFT code, 2 runs (50 atoms): 203 to 690 s each on 8 vCPUs (Intel Xeon).", "HSE06 relaxation, with a search for lower states, in our DFT code, 6 runs (50 atoms): 474 to 803 s each on 8 vCPUs (AMD EPYC, Intel Xeon).", "HSE06 band edges of the host in our DFT code, 2 runs (10 atoms): 39 to 59 s each on 16 vCPUs (AMD EPYC).", "HSE06 relaxation of the host's own cell in our DFT code (10 atoms): 69 s on 8 vCPUs (AMD EPYC).", "DD-RSH-CAM single point, with a search for lower states, in our DFT code (50 atoms): 911 s on 8 vCPUs (Intel Xeon).", "DD-RSH-CAM relaxation, with a search for lower states, in our DFT code, 4 runs (50 atoms): 634 to 1,244 s each on 8 vCPUs (AMD EPYC, Intel Xeon).", "DD-RSH-CAM band edges of the host in our DFT code, 2 runs (10 atoms): 50 to 63 s each on 16 vCPUs (AMD EPYC).", "DD-RSH-CAM relaxation of the host's own cell in our DFT code (10 atoms): 66 s on 8 vCPUs (AMD EPYC).", "HSE06 single point of a reference in our DFT code, 2 runs (2 to 4 atoms): 16 to 54 s each on 8 vCPUs (AMD EPYC).", "r²SCAN+rVV10 single point, with a search for lower states, in our DFT code, 3 runs (50 atoms): 45 to 69 s each on 8 vCPUs (AMD EPYC, Intel Xeon).", "r²SCAN+rVV10 single point of a reference in our DFT code, 2 runs (2 to 4 atoms): 7 to 10 s each on 8 vCPUs (Intel Xeon).", "G₀W₀ of the host in our DFT code (10 atoms): 166 s on 16 vCPUs (Intel Xeon).", "G₀W₀ of a doped supercell in our DFT code, 2 runs (50 atoms): 87 to 92 s each on 16 vCPUs (Intel Xeon)."]}